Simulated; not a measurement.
{"formula": "HoPd3S4", "space_group": "Pm-3n", "property": "relaxed structure and formation energy", "method": {"name": "r²SCAN", "program": "our DFT code", "known_error": "On compounds of trivalent lanthanides with 4f in the core in our tests, it missed measured volumes by 1.5% and five formation enthalpies by 0.1 eV per atom on average. Its competing phases and elements may have used one too. Put on one zero, their energies agreed within 0.13 meV per atom in nine of ten, but about one magnetic run in fifty ended in another state."}, "notes": ["A learned potential took the relaxation's first steps, and DFT finished it. No distortion of lower symmetry was looked for, except any that an order of spins or orbitals brings, so the crystal may be unstable against one.", "The hull is built from a list of measured and predicted phases of these elements, in the same method. Most of those were relaxed by a learned potential and then loosely by DFT, which in a few left the potential's cell as it was.", "The states at the Fermi level are averaged over about 0.1 eV.", "Our list of phases has no other structure of this formula, so none was compared.", "Ho is calculated as trivalent, with its 4f electrons held in the core, so their moment and levels are left out. Its PAW file is pslibrary's, regenerated with an added f projector that was set by agreement with VASP.", "Holding 4f in the core leaves false steps in formation energy from one lanthanide to the next. The energy above the hull mostly cancels these steps. A frozen 4f shell overstates the lanthanides' contraction."], "structure": {"cell": {"a": 6.658}, "sites": [["Ho", "2a", 0, 0, 0], ["Pd", "6c", 0.25, 0, 0.5], ["S", "8e", 0.25, 0.25, 0.25]], "relaxed_in": "r²SCAN", "before_relaxation": {"source": "a calculated one from the Materials Project", "space_group": "Pm-3n", "cell": {"a": 6.659}, "sites": [["Ho", "2a", 0, 0, 0], ["Pd", "6c", 0.25, 0, 0.5], ["S", "8e", 0.25, 0.25, 0.25]]}}, "values": {"formation_energy_eV_per_atom": -1.041, "energy_above_hull_meV_per_atom": 9, "band_gap_eV": 0.0, "states_at_fermi_level_per_eV_per_atom": 0.42, "unenhanced_sommerfeld_coefficient_mJ_per_K2_per_mol_of_atoms": 1.0, "density_g_per_cm3": 6.89, "volume_Å3_per_atom": 18.44, "magnetic_order_without_4f_moments": "none", "dimensions_of_bonding": 3, "is_polar": false, "nearest_neighbours_Å": {"Pd–S": 2.35, "Ho–S": 2.88}, "neighbours": {"Ho": "8 S at 2.88 Å [HoS₈ cube]", "Pd": "4 S at 2.35 Å [PdS₄ square]", "S": "3 Pd at 2.35 Å and 2 Ho at 2.88 Å"}, "shortest_distances_of_other_pairs_Å": {"Pd–Pd": 3.33, "Ho–Pd": 3.72}, "lowest_mixture_of_other_formulas": [{"formula": "PdS", "space_group": "P4_2/m", "share_of_atoms": 0.528, "formation_energy_eV_per_atom": -0.467, "structure_is_from": "the Materials Project"}, {"formula": "Ho2S3", "space_group": "Ia-3", "share_of_atoms": 0.312, "formation_energy_eV_per_atom": -2.411, "structure_is_by_analogy": true}, {"formula": "Pd16S7", "space_group": "I-43m", "share_of_atoms": 0.16, "formation_energy_eV_per_atom": -0.315, "structure_is_from": "the Materials Project"}], "energy_above_that_mixture_meV_per_atom": 9}, "measured": ["The measured effective moment of the f ion is 10.5 μB, from the magnetic susceptibility, on a polycrystal (Abe et al., Physical Review Letters, 1999)."], "notes_on_the_results": {"notes": ["Through its 8 S, Ho shares edges with 12 Pd, and corners with 8 Ho. Through its 4 S, Pd shares edges with 4 Ho, and corners with 8 Pd (Pd–S–Pd 120°).", "The formation energy is relative to hcp Ho (taken without spin, though weak 5d moments would lower that metal by about 20 meV per atom in r²SCAN with 4f frozen), fcc Pd (ferromagnetic in r²SCAN, unlike the real metal; the moments lower that metal by about 10 meV per Pd atom) and orthorhombic S₈.", "The relaxed crystal is itself among the listed phases, one from the Materials Project, and the Materials Project or the COD lists a sample in its space group.", "No lower state came from starting with parallel spins. The first, coarse run had moments, which died in the relaxation."]}, "run_times": {"relaxation_and_ground_state": ["The learned potential PET-OMat, first guess at the structure, which DFT may not use (16 atoms): 13 s on 4 vCPUs (AMD EPYC).", "Our DFT code, r²SCAN single point, 5 runs (16 atoms): from 10 s (108 k-points, light settings) to 20 s (500 k-points) on 4 vCPUs (AMD EPYC), summing to 74 s.", "Our DFT code, r²SCAN relaxation, 2 runs (16 atoms, 128 k-points, spin-polarised, 4 steps): 11 to 18 s each on 16 vCPUs (AMD EPYC).", "Our DFT code, r²SCAN single point with band energies (16 atoms, 256 k-points, bands at 48 k-points): 9 s on 16 vCPUs (AMD EPYC).", "Together these used 16 vCPU-minutes."]}}